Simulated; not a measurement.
{"property": "capture of carriers at a defect's level", "host": "β-Si₃N₄", "formula": "Si3N4", "space_group": "P6_3/m", "defect": "B on a site of Si next to a vacancy of N", "symbol": "B_Si–v_N", "level": "(0/-1)", "lies_on": "site 1 of N's 2 kinds (3 Si at a mean 1.73 Å in the crystal)", "series": ["Capture at the levels of B_Si–v_N in β-Si₃N₄", "Capture at the (0/-1) level of B_Si in β-Si₃N₄, alone and with a neighbouring defect", "Capture at the (0/-1) level of v_N in β-Si₃N₄, alone and with a neighbouring defect"], "method": "Every value is calculated by DFT, and not measured, in our plane-wave PAW DFT code. Each is under its method's name: the screened hybrid HSE06; DD-r²SCAN, which is r²SCAN with a share of 1/ε∞ = 0.248 of unscreened exact exchange; the middle-range hybrid HISS; or plain r²SCAN, whose gap is too narrow. The cell has 168 sites, on r²SCAN's lattice, with one mean-value k-point and smooth cutoffs centred on 480 eV (HSE06 and HISS) and 510 eV (DD-r²SCAN and r²SCAN). Each charge's start came from a search of many sites, shapes and spins in r²SCAN and HSE06, on an earlier build. HSE06 relaxed those starts. To find two states that a downhill path joins, one charge's structure is then given the other charge and relaxed. Each method relaxed both states at those spins, and followed each along the line through the minima, with closed shells kept unpolarised. Lower electronic states were searched for at both minima's structures, and not at the other points. The points take a looser SCF tolerance than the default, which moved a test's energy by under 0.2 meV. Where the carrier leaves its orbital on the defect, the difference of the two curves is extended as a straight line. Levels have Kumagai and Oba's correction (Phys. Rev. B 89, 195205), and count from that method's own band edges. The ions beyond the cell are added, as a second vibration that a point charge displaces, to the relaxation energies, Huang–Rhys factors, light, barriers and cross-sections. Cross-sections follow Alkauskas, Yan and Van de Walle (Phys. Rev. B 90, 075202), on each method's anharmonic curves. All take HSE06's electron–phonon coupling with the bands within 26 meV of the edge, uncorrected for the cell's charge, and a point charge's Sommerfeld factor at HSE06's harmonic mean mass. That analysis is by our own code. There is no spin–orbit coupling, dispersion term, vibrational entropy or narrowing of the gap by vibrations.", "lab_check": {"result": "This kind missed most of the marks that were set before it was compared with measurements. Only its levels passed. The figures are HSE06's, mostly for Si, Ge and GaN, and no gate oxide or silicon nitride was checked.", "levels": "Passed in HSE06 and DD-r²SCAN, and missed in the other two. 55 of 57 were found, and missed by 0.13 eV on average (10% of the gap), and by up to 0.67. DD-r²SCAN's missed by 0.13, HISS's by 0.18 and r²SCAN's by 0.28. Differences within a host missed by 0.14 eV, which is 90% of their mean size, though those over 0.2 eV had the right sign in 93% of pairs. The only three in oxides (Ga₂O₃ and ZnO) were all about 0.4 eV too shallow (34 to 71% of their depth). HSE06's gaps of GaN and AlN are 8% too narrow, and the other hybrids' 5 to 16% too wide. Oxides' gaps may be further off.", "relaxation_energies": "Missed. 20 were too large by 0.17 eV on average (53% of the measured mean), as an offset and not a factor, and the other hybrids' were larger still. In GaN about 0.07 eV of that comes from how the measured ones are defined. Changes within a host were good to 28%, and those over 0.1 eV had the right sign in 96% of pairs. Ten phonon energies were 37% too low, largely as they leave out the ions beyond the cell.", "light": "Missed. All 16 energies were too low, by 0.45 eV on average (17%; DD-r²SCAN's missed by 12% and HISS's by 11%) and by up to 1.3 in ZnO, though changes over 0.2 eV within a host all had the right sign. Ten widths in GaN were within 11% on average, but their order was unreliable.", "cross_sections": "Missed badly. 30 of 44 got a value. The 16 that release under three times their relaxation energy were off by a median factor of 10, and by up to 10⁵. The other 14 were off by a median factor of about 6,000, and by up to 10¹⁰ or more, nearly all too low, as were all 7 at attractive centres.", "barriers": "Missed. The cross-sections' own had a value for only 11, which missed by 0.02 eV on average, or as much as their size. Of the 16 classical barriers on the curves, 8 were under 0.1 eV, and the rest were 0.12 to 2.3 eV. So a high barrier or a small cross-section here doesn't show that the real capture is slow."}, "known_error": "A random sample, of 69 levels of 25 defects, was repeated in HSE06 in a cell about twice as large, at one k-point. In gaps over 2 eV the levels moved by 0.3% of the gap on average, the relaxation energies by 1.5% of their mean and the barriers by 5% of theirs. In narrower gaps those were 1.3%, 7% and 27%, the last mostly in a few cases. Cross-sections typically moved under twofold, but at worst by over 10⁵ (in Ge). By the later, fuller set of those repeats, about one in nine distances between the minima, and one in seven Huang–Rhys factors, moved by 10% or more. Searching 26 crossings in all coordinates changed their barriers by about 20% of their mean, and lowered 5 by over 0.1 eV. In a small cell, VASP's HSE06 repeated 172 sums of the two relaxation energies to 0.3% of their mean in the wider gaps, and to 0.5% in the narrower. In one more it ended in another electronic state, and was 55% higher. A barrier that rests on an extended curve is rough. Searching 61 defects again, with three times the random moves, found a lower state at 7 of their 183 stable charges (4%).", "definitions": "Q is the mass-weighted distance along the straight line from the higher charge's minimum (x = 0) to the lower's (x = 1). A charge's relaxation energy is its energy at the other's structure above its own minimum. Its phonon energy is from the cell's curvature along Q about that minimum, and its Huang–Rhys factor counts the phonons in its relaxation. A barrier on the curves is the least classical energy at which the two states meet, with the carrier at its band's edge. Tunnelling or a crossing off the line can make a real activation energy far lower, and a repulsive centre's field adds to it. Marcus's is (released − λ)²/4λ, for the mean relaxation energy λ, where the two are within twofold. A capture is inverted if it releases more than the final charge's relaxation energy. Light's energies are vertical ones, between the level and that band's edge. They're given where they lie in the gap and both charges keep the carrier on the defect, and don't show that it glows. A width is at half height, for a Gaussian. It takes one vibration along the line for all those in the cell, and so is narrower than they would give wherever soft and stiff ones both take part. A cross-section is for direct capture by many phonons alone, into one final structure, and is the coefficient over √(3kT/m), with the density-of-states mass. It leaves out capture through excited or hydrogen-like states, other vibrations, Auger capture and light, so a real one can be far larger. The carrier is taken to be in its band, though many oxides trap holes by themselves. A host's atom between the sites, with an empty site beside it, has sometimes just swung aside by about 1 Å, with its bonds whole. A small v is a vacancy.", "notes_with_values_in_HSE06_unless_they_name_another_method": ["Some of these results are doubtful; see the notes after them."], "band_gap_eV": {"HSE06": 5.77, "DD-r²SCAN": 6.95, "HISS": 6.62, "r²SCAN": 4.99}, "level_above_valence_band_eV": {"HSE06": 4.83, "DD-r²SCAN": 5.38, "HISS": 5.43, "r²SCAN": 4.17}, "distance_between_the_minima_u½Å": {"HSE06": 1.75, "DD-r²SCAN": 1.76, "HISS": 1.77, "r²SCAN": 1.71}, "longest_move_of_an_atom_Å": {"HSE06": 0.22, "DD-r²SCAN": 0.22, "HISS": 0.23, "r²SCAN": 0.21}, "part_of_each_relaxation_energy_from_ions_beyond_the_cell_eV": 0.21, "states": [{"charge": 0, "net_spin_μB": 0, "structure_in_HSE06": "One B lies 0.65 Å from a 4-fold site of Si, with 3 N at 1.46 to 1.50 Å. A 3-fold site of N is empty, 2.37 Å from the B.", "relaxation_energy_eV": {"HSE06": 0.87, "DD-r²SCAN": 0.91, "HISS": 0.94, "r²SCAN": 0.83}, "phonon_energy_meV": {"HSE06": 43, "DD-r²SCAN": 44, "HISS": 45, "r²SCAN": 43}, "Huang_Rhys_factor": {"HSE06": 17.0, "DD-r²SCAN": 18.0, "HISS": 18.0, "r²SCAN": 16.0}}, {"charge": -1, "net_spin_μB": 1, "structure_in_HSE06": "One B lies 0.61 Å from a 4-fold site of Si, with 3 N at 1.47 to 1.50 Å. A 3-fold site of N is empty, 2.33 Å from the B.", "relaxation_energy_eV": {"HSE06": 0.78, "DD-r²SCAN": 0.86, "HISS": 0.89, "r²SCAN": 0.74}, "phonon_energy_meV": {"HSE06": 41, "DD-r²SCAN": 43, "HISS": 44, "r²SCAN": 41}, "Huang_Rhys_factor": {"HSE06": 16.0, "DD-r²SCAN": 17.0, "HISS": 17.0, "r²SCAN": 15.0}}], "electron_capture": {"reaction": "B_Si–v_N(0) + e⁻ → B_Si–v_N(-1)", "centre": "neutral", "energy_released_eV": {"HSE06": 0.94, "DD-r²SCAN": 1.57, "HISS": 1.19, "r²SCAN": 0.82}, "barrier_rests_on_an_extended_curve_in": "HSE06, DD-r²SCAN, HISS and r²SCAN", "barrier_on_the_curves_eV": {"HSE06": 0.01, "HISS": 0.03, "r²SCAN": 0.0}, "Marcus's_barrier_eV": {"HSE06": 0.0, "DD-r²SCAN": 0.13, "HISS": 0.02, "r²SCAN": 0.0}, "emitted_light_eV": {"HSE06": 0.16, "DD-r²SCAN": 0.7, "HISS": 0.3, "r²SCAN": 0.08}, "its_width_at_0_K_eV": {"DD-r²SCAN": 0.53}, "absorbed_light_that_frees_the_carrier_eV": {"HSE06": 1.81, "DD-r²SCAN": 2.48, "HISS": 2.14, "r²SCAN": 1.65}, "direct_multiphonon_cross_section_at_300_K_cm²": {"HSE06": 8.6e-16, "DD-r²SCAN": 4.6e-17, "HISS": 5.3e-16, "r²SCAN": 9.8e-16}, "its_range_among_the_hybrids_in_decades": 1.3, "in_HSE06": {"coupling_eV_per_u½Å": 0.013, "coupling_taken_at": "B_Si–v_N(-1)", "Sommerfeld_factor_at_300_K": 1.0, "coefficient_at_300_K_cm³_per_s": 1.2e-08, "cross_section_cm²": {"150 K": 1.2e-15, "450 K": 7e-16}, "its_activation_energy_near_300_K_eV": -0.01}}, "hole_capture": {"reaction": "B_Si–v_N(-1) + h⁺ → B_Si–v_N(0)", "centre": "attractive", "energy_released_eV": {"HSE06": 4.83, "DD-r²SCAN": 5.38, "HISS": 5.43, "r²SCAN": 4.17}, "barrier_on_the_curves_eV": {"HSE06": "over 2.5", "DD-r²SCAN": "over 2.5", "HISS": "over 2.5", "r²SCAN": "over 2.5"}, "Marcus's_barrier_eV": {"HSE06": "over 2.5", "DD-r²SCAN": "over 2.5", "HISS": "over 2.5", "r²SCAN": "over 2.5"}, "emitted_light_eV": {"HSE06": 3.96, "DD-r²SCAN": 4.47, "HISS": 4.49, "r²SCAN": 3.34}, "its_width_at_0_K_eV": {"HSE06": 0.55, "DD-r²SCAN": 0.56, "HISS": 0.57, "r²SCAN": 0.54}, "absorbed_light_that_frees_the_carrier_eV": {"HSE06": 5.61, "DD-r²SCAN": 6.25, "HISS": 6.32, "r²SCAN": 4.91}, "doubts_on_the_cross_section": "In HSE06 the capture releases over three times its relaxation energy, where one vibration gives far too little, and other routes usually take over. An attractive centre often captures much faster through its hydrogen-like states.", "direct_multiphonon_cross_section_at_300_K_cm²": {"HSE06": "under 1e-24", "DD-r²SCAN": "under 1e-24", "HISS": "under 1e-24", "r²SCAN": "under 1e-24"}, "in_HSE06": {"coupling_eV_per_u½Å": 0.024, "coupling_taken_at": "B_Si–v_N(0)", "Sommerfeld_factor_at_300_K": 21.0}}, "agreement_between_methods": {"the_level_lies": {"in the gap's upper half": "HSE06, DD-r²SCAN, HISS and r²SCAN"}, "the_lower_barrier_on_the_curves_is": {"the electron's": "HSE06, DD-r²SCAN, HISS and r²SCAN"}, "the_electron's_capture_is": {"inverted": "HSE06, DD-r²SCAN, HISS and r²SCAN"}, "the_hole's_capture_is": {"inverted": "HSE06, DD-r²SCAN, HISS and r²SCAN"}, "range_of_λ_among_the_hybrids_as_percent_of_its_mean": 10}, "atoms_in_HSE06": {"orbital_that_takes_the_carrier": "By Löwdin's projections at x = 0.5 and one k-point, which can make like atoms differ, it has 35% on Si1 (mostly p), 28% on Si2 (mostly s) and 7% on N4 (mostly p), and 4% on the half of the atoms that is furthest from the defect.", "bonds_and_near_distances_that_change_most_Å_from_0_to_-1": ["Si1–B1 3.519 → 3.369", "Si1–Si2 2.608 → 2.699", "Si1–N6 1.759 → 1.814", "Si1–N7 1.759 → 1.813", "Si4–N4 1.751 → 1.700", "Si3–N4 1.751 → 1.699", "Si1–N4 1.786 → 1.834", "Si2–N8 1.748 → 1.785", "Si2–B1 3.452 → 3.429"], "shortest_distances_between_a_vacancy's_neighbours_Å": ["Si–Si 2.61 → 2.70 (3.00 in the perfect crystal)", "Si–B 3.45 → 3.43 (3.00 in the perfect crystal)", "Si–B 3.52 → 3.37 (3.00 in the perfect crystal)"], "columns": "atom | place at x = 0, in Å from the defect's middle | move to x = 1, in Å | moments at x = 0 and 1, in μB | Bader charges likewise", "nearest_atoms": ["B1 | -0.10 -1.18 0.00 | -0.01 0.04 0.00 | 0.00 0.01 | 2.27 2.27", "N1 | 1.36 -1.29 0.00 | 0.00 0.02 0.00 | 0.00 0.00 | -2.35 -2.35", "N2 | -0.82 -1.16 1.31 | -0.01 0.01 0.00 | 0.00 0.01 | -2.34 -2.35", "N3 | -0.82 -1.16 -1.31 | -0.01 0.01 0.00 | 0.00 0.01 | -2.34 -2.35", "Si1 | -1.08 2.20 0.00 | -0.04 -0.12 0.00 | 0.00 0.31 | 2.37 2.03", "Si2 | 1.51 1.88 0.00 | 0.06 -0.02 0.00 | 0.00 0.24 | 2.37 2.09", "N4 | -2.56 1.19 0.00 | -0.21 0.06 0.00 | 0.00 0.09 | -2.36 -2.39", "N5 | 2.43 1.38 -1.42 | 0.10 0.04 -0.03 | 0.00 0.04 | -2.38 -2.40", "N6 | -1.27 3.17 1.45 | -0.02 -0.01 -0.01 | 0.00 0.01 | -2.38 -2.39", "N7 | -1.27 3.17 -1.45 | -0.02 -0.01 0.01 | 0.00 0.01 | -2.38 -2.39", "N8 | 1.53 3.62 0.00 | 0.07 0.02 0.00 | 0.00 0.02 | -2.39 -2.40", "Si3 | -3.44 0.72 1.43 | -0.07 0.00 0.00 | 0.00 0.02 | 3.18 3.19", "Si4 | -3.44 0.72 -1.44 | -0.07 0.00 0.00 | 0.00 0.02 | 3.18 3.19"]}, "curves_in_HSE06": {"columns": "x | Q in u½Å | the cell's energy in eV above its own minimum, of B_Si–v_N(0) | of B_Si–v_N(-1). Brackets mark a point that the curve leaves out, as one charge's electrons are changing their state there or before it, and a dash one that wasn't obtained.", "points": ["-1.94 | -3.40 | 2.598 | –", "-1.42 | -2.50 | 1.400 | –", "-0.93 | -1.64 | 0.602 | –", "-0.46 | -0.80 | 0.142 | (1.063)", "0.00 | 0.00 | 0.000 | 0.575", "0.25 | 0.44 | 0.042 | 0.335", "0.50 | 0.88 | 0.168 | 0.153", "0.75 | 1.32 | 0.377 | 0.039", "1.00 | 1.75 | 0.665 | 0.000", "1.48 | 2.59 | 1.428 | 0.145", "1.97 | 3.45 | 2.491 | 0.599", "2.48 | 4.36 | 3.866 | 1.392", "3.04 | 5.33 | 5.615 | 2.585"]}, "host_crystal": {"primitive_cell_Å": ["0.0000 0.0000 -2.9061", "3.8027 -6.5865 0.0000", "-7.6055 0.0000 0.0000"], "supercell_matrix": [[0, 2, 1], [0, 1, -1], [-4, -1, 0]], "nearest_image_Å": 13.2, "means_over_directions_in_r²SCAN": {"optical_permittivity": 4.02, "static_permittivity": 7.75, "mean_longitudinal_optical_phonon_meV": 130}, "masses_of_one_band_and_valley_in_HSE06": {"electron": {"density_of_states": 0.71, "harmonic_mean": 0.47}, "hole": {"density_of_states": 1.0, "harmonic_mean": 0.96}}}, "notes_on_the_results": {"notes_with_values_in_HSE06_unless_they_name_another_method": ["B_Si–v_N(-1) is never the lowest charge (a negative U), by at least 0.16 eV: 0 and -2 are equal at 4.67 eV from the valence band's edge."]}, "run_times": ["HSE06 relaxation and search for lower electronic states in our DFT code, 3 runs (167 atoms): 16 to 25 s each on one H100.", "HSE06 in our DFT code: both charges' relaxations, the points of both curves, and the searches for lower electronic states (167 atoms): 111 s on one H100.", "HSE06 relaxation of the perfect supercell, and band edges in the primitive cell, in our DFT code (168 atoms): 27 s on one H200.", "HSE06 electron–phonon couplings with the band edges in our DFT code (167 atoms): 101 s on one H100.", "DD-r²SCAN in our DFT code: both charges' relaxations, the points of both curves, and the searches for lower electronic states (167 atoms): 163 s on one H100.", "DD-r²SCAN relaxation of the perfect supercell, and band edges in the primitive cell, in our DFT code (168 atoms): 17 s on one H200.", "HISS in our DFT code: both charges' relaxations, the points of both curves, and the searches for lower electronic states (167 atoms): 156 s on one H100.", "HISS relaxation of the perfect supercell, and band edges in the primitive cell, in our DFT code (168 atoms): 37 s on one H200.", "r²SCAN in our DFT code: both charges' relaxations, the points of both curves, and the searches for lower electronic states (167 atoms): 471 s on 32 vCPUs (AMD EPYC 9755).", "r²SCAN relaxation of the perfect supercell, and band edges in the primitive cell, in our DFT code (168 atoms): 12 s on 32 vCPUs (AMD EPYC)."]}